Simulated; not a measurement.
{"formula": "YNiSb", "space_group": "F-43m", "property": "self-trapping of a carrier as a small polaron", "of": {"carrier": "hole"}, "method": {"name": "r²SCAN supercell at one k-point, searched from several distortions in PBEsol, with the carrier's self-interaction avoided by taking its energy from an orbital of the distorted, neutral cell and its forces from a run with a twentieth of it", "program": "VASP 6.6.1, with our DFT code for the permittivities", "known_error": "In 34 cases in oxides and halides, of which only three were free holes, it agreed with measurement on whether a carrier traps itself."}, "notes": ["The values leave out spin–orbit coupling."], "caution": "The crystal's structure or ground state is in some doubt; see the notes after the results.", "structure": {"cell": {"a": 6.33}, "sites": [["Y", "4a", 0, 0, 0], ["Ni", "4c", 0.25, 0.25, 0.25], ["Sb", "4b", 0.5, 0.5, 0.5]], "relaxed_in": "r²SCAN", "starting_structure": "a measured one from the Crystallography Open Database"}, "values": {"trapping_energy_eV": 0.0}, "ground_state": {"method": "r²SCAN", "program": "our DFT code", "energy_above_hull_meV_per_atom": 0, "magnetic_order": "none"}, "notes_on_the_results": {"notes": ["The supercell has 48 atoms, and its images lie 11.0 Å apart. In that cell, at one mean-value k-point, away from Γ, VASP relaxed three starting distortions with PBEsol, in which none bound the hole, and then the likeliest of them with r²SCAN. In r²SCAN, at that k-point, the undistorted cell's highest filled orbital is 44% on Ni, 40% on Y and 16% on Sb, counting only what lies within spheres about the atoms.", "No self-trapped hole was found. From the likeliest starting structure it spread too far to count as localised in both functionals, even when the forces that it exerts on the atoms were artificially increased. So the trapping energy is given as 0. A large polaron, wider than the cell, isn't ruled out.", "A starting distortion around a single atom was calculated for Ni, Y and Sb. The ions of Ni are kept low-spin, and the method hasn't been tested on them.", "The remaining notes are on the crystal's structure and ground state.", "Without spin–orbit coupling, a narrow gap in r²SCAN of a compound of Sb, Te, Hg or Tl can be too wide as well as too narrow."]}, "run_times": {"this_property": ["Our DFT code, r²SCAN single point (3 atoms, 5×5×5 k-mesh): 6 s on 4 vCPUs (AMD EPYC).", "Our DFT code, r²SCAN DFPT Γ-point phonons, permittivity and Born charges with their ground state (3 atoms, 7×7×7 k-mesh, further k-points of its own for the field's response): 22 s on 4 vCPUs (AMD EPYC)."]}}